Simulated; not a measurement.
{"formula": "YCu2F6", "space_group": "C2/m", "property": "plasma frequency and Fermi velocity", "method": {"name": "r²SCAN+U (U = 3 eV on Cu)", "program": "The DFT code and BoltzTraP2 26.3.1", "known_error": "In our tests on 28 metals, its plasma frequencies missed the measured ones by 13% in the median and were mostly too high, most of all in the magnets Fe and FeSn, at 1.7 and 2.6 times the measured."}, "notes": ["BoltzTraP2 interpolated the bands from 1224 irreducible k-points. The sums over the Fermi surface are at 300 K, without spin–orbit coupling. The plasma frequency is Drude's, unscreened. All electrons are taken to have one mean free path λ, which isn't calculated. Correlations that make electrons heavier are left out.", "These figures depend on the U, and this method can leave a real Mott insulator metallic.", "These are the figures of the magnetic order that is given, and can change much with that order.", "The remaining notes are on the crystal's structure and ground state.", "r²SCAN+U can choose the wrong magnetic order, or give one to a crystal that really has none."], "caution": "Some of these results are doubtful; see the notes after them.", "structure": {"cell": {"a": 10.842, "b": 3.926, "c": 7.121, "beta": 126.38}, "sites": [["Y", "2a", 0, 0, 0], ["Cu", "4i", 0.1795, 0, 0.6287], ["F", "4i", -0.0066, 0, 0.3025], ["F", "4i", 0.2542, 0, 0.3378], ["F", "4i", 0.3711, 0, 0.9536]], "relaxed_in": "r²SCAN+U (U = 3 eV on Cu)", "starting_structure": "a calculated one from the Alexandria database"}, "values": {"plasma_frequency_eV": 0.96, "rms_fermi_velocity_1e5_m_per_s": 1.11, "resistivity_times_mean_free_path_1e-16_ohm_m2": 59.4, "lowest_plasma_frequency_eV": 0.17, "highest_plasma_frequency_eV": 1.64, "resistivity_times_mean_free_path_along_best_axis_1e-16_ohm_m2": 20.4, "resistivity_times_mean_free_path_along_worst_axis_1e-16_ohm_m2": null, "spin_polarisation_of_current_percent": -100}, "ground_state": {"method": "r²SCAN+U", "program": "dft", "energy_above_hull_meV_per_atom": 127, "magnetic_order": "ferromagnetic", "kind_of_order_is_decided_in_this_method": false}, "notes_on_the_results": {"notes": ["The plasma frequency is 1.64 eV along b, 0.24 at 19° from the normal to the ab plane and 0.17 at 19° from a, with a root mean square of 0.96.", "The resistivity times λ is 20.4 × 10⁻¹⁶ Ω m² along b, 1000 at 23° from the normal to the ab plane and 1600 at 2° from [10−1], with a harmonic mean of 59.4. A product of over 999 isn't given as a value, since it is only rough, and the k-mesh's noise can make it far too low.", "The mean plasma frequency is 0.00 eV for the majority spin and 0.96 eV for the minority spin, which add in squares. In these sums the two spins have 0.00 and 0.39 states per eV and atom. With one relaxation time, the current's spin polarisation is 100%, in favour of the minority spin.", "A plasma frequency under 0.2 eV may be mostly the k-mesh's noise.", "Its free electrons move almost only along one direction. Such a metal often opens a gap by a Peierls distortion, which needs a larger cell or less symmetry than the relaxation allows.", "The remaining notes are on the crystal's structure and ground state.", "The lowest calculated mixture of competing phases rests on the fitted energy of Cu, with which that metal's compounds are usually off by 0.1 eV for each of its atoms, and seldom by over 0.3. Alloys and other metal-rich compounds of Cu are left out in r²SCAN+U, and one of them might lower the mixture.", "The magnetic order is undecided, since the lowest states are too close to rank with confidence.", "The crystal comes out as a metal with its U, which suits insulators: a U favours moments, and an order of charges or orbitals that would open a gap can be missed."]}, "run_times": {"this_property": ["r²SCAN+U single point with band energies, 6 runs (9 atoms, 1,152 k-points, spin-polarised): from 26 s (bands at 320 k-points) to 44 s (bands at 612 k-points) on 16 vCPUs (AMD EPYC), summing to 3.2 min.", "BoltzTraP2, band interpolation and Boltzmann transport, 3 runs (9 atoms, 2 bands): from 2 s (186 irreducible k-points) to 7 s (1,224 irreducible k-points) on 4 vCPUs (AMD EPYC), summing to 12 s.", "Together these used 52 vCPU-minutes."]}}